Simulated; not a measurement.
{"formula": "Sc3WFe8", "space_group": "R3m", "property": "Bader charges", "method": {"name": "r²SCAN, with Bader's analysis of the density", "program": "our DFT code", "known_error": "In our tests on over 100 crystals, our DFT code's and VASP's mean charges of an element differed by 0.01 e in the median, and by about 0.3 e at most, in perchlorates, where our DFT code's match a calculation with all the electrons."}, "notes": ["Sites are numbered by element in the order of the structure's list, and are given only where an element's atoms differ by 0.05 e or more.", "A Bader charge is not an oxidation state: in a salt it's usually smaller, and in an alloy it also counts how the atoms share the space.", "Our own script averages the atoms' charges, and gives any maximum of the density on a bond between two like atoms of a non-metal or metalloid to those atoms.", "Electrons between the atoms, as in an electride, count as an atom's unless the density has a maximum there.", "The values leave out spin–orbit coupling.", "The remaining notes are on the crystal's structure and ground state.", "r²SCAN puts the magnetic metals Cr, Fe and Co too low in energy beside many of their compounds, so one that has been made can seem unstable, most of all where that element is among its competing phases.", "The magnetic orders were compared without spin–orbit coupling, which is strong on W, and can change which is lowest.", "r²SCAN can give a metal moments that are too large, or that the real one lacks, and can choose the wrong order."], "structure": {"cell": {"a": 4.922, "c": 24.1}, "sites": [["Sc", "3a", 0, 0, 0], ["Sc", "3a", 0, 0, 0.1255], ["Sc", "3a", 0, 0, 0.5012], ["W", "3a", 0, 0, 0.6252], ["Fe", "3a", 0, 0, 0.3126], ["Fe", "3a", 0, 0, 0.8129], ["Fe", "9b", 0.1657, 0.8343, 0.898], ["Fe", "9b", 0.1674, 0.8326, 0.3942]], "relaxed_in": "r²SCAN", "starting_structure": "a calculated one from the Alexandria database"}, "values": {"mean_charges_e": {"Sc": 1.46, "W": -0.16, "Fe": -0.53}, "charges_of_unlike_sites_e": {"Sc1": 1.5, "Sc2": 1.42, "Sc3": 1.45, "Fe1": -0.36, "Fe2": -0.7, "Fe3": -0.47, "Fe4": -0.58}, "mean_basin_volumes_Å3": {"Sc": 10.6, "W": 19.9, "Fe": 14.6}}, "ground_state": {"method": "r²SCAN", "program": "our DFT code", "energy_above_hull_meV_per_atom": 61, "magnetic_order": "ferrimagnetic"}, "run_times": {"this_property": ["Our DFT code, r²SCAN single point with Bader charges (12 atoms, 500 k-points, spin-polarised): 47 s on 16 vCPUs (AMD EPYC)."]}}